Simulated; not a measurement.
{"formula": "ZrOTe", "space_group": "P4/nmm", "property": "band gap under pressure", "method": {"name": "r²SCAN+rVV10, from cells of slightly less and more volume with the shape and atoms relaxed, at 0 K", "program": "dft", "known_error": "In our tests of r²SCAN on nine mostly stiff crystals without moments, the gap's dE/d ln V was on average 1.0 eV from the measured one and its dE/dP 7 meV per GPa, though a soft crystal's error per GPa can be many times that."}, "notes": ["Its molecules, chains or layers are only weakly bound to one another, so the modulus, and any slope per GPa, is rough.", "The slopes leave out spin–orbit coupling, which can change them.", "The remaining notes are on the crystal's structure and ground state.", "With spin–orbit coupling a gap in r²SCAN+rVV10 is usually too narrow, so it needn't be nearer the real one than the gap without."], "caution": "The crystal's structure or ground state is in some doubt; see the notes after the results.", "structure": {"origin_choice": 2, "cell": {"a": 3.646, "c": 8.987}, "sites": [["Zr", "2c", 0.25, 0.25, 0.1334], ["O", "2a", 0.75, 0.25, 0], ["Te", "2c", 0.25, 0.25, 0.6818]], "relaxed_in": "r²SCAN+rVV10", "starting_structure": "a calculated one from the Alexandria database"}, "values": {"gap_slope_with_pressure_meV_per_GPa": -28.8, "gap_slope_with_log_volume_eV": 1.11, "least_direct_gap_slope_with_log_volume_eV": 1.93, "hydrostatic_bulk_modulus_GPa": 38.8}, "ground_state": {"method": "r²SCAN+rVV10", "program": "dft", "energy_above_hull_meV_per_atom": 21, "band_gap_eV": 0.84, "band_gap_with_spin_orbit_eV": 0.61, "magnetic_order": "none"}, "notes_on_the_results": {"notes": ["With 2% less and more volume (steps of 0.02 in ln V), and the shape and atoms relaxed, the pressure changes by +0.88 and −0.67 GPa, which is a bulk modulus of 38.8 GPa. Each 1% of volume changes a by 0.09% and c by 0.81%.", "The r²SCAN+rVV10 gap changes by −22 meV when squeezed and by +23 meV when stretched, so dE/d ln V is 1.11 eV and dE/dP is −28.8 meV per GPa.", "The least direct gap changes by −39 meV when squeezed and by +38 meV when stretched, so its dE/d ln V is 1.93 eV and its dE/dP is −49.7 meV per GPa.", "The remaining notes are on the crystal's structure and ground state.", "At its size, the gap in r²SCAN+rVV10 is typically 20 to 40% too narrow, by our tests, and can be under half the real one."]}, "run_times": {"this_property": ["r²SCAN+rVV10 relaxation in a fixed cell, 5 runs (6 atoms, 294 k-points): from 8 s (1 step) to 15 s (4 steps) on 4 vCPUs (AMD EPYC), summing to 59 s.", "r²SCAN+rVV10 single point with band energies, 3 runs (6 atoms, 196 k-points, bands at 30 k-points): 7 to 8 s each on 4 vCPUs (AMD EPYC), summing to 22 s.", "Together these used 5.4 vCPU-minutes."]}}